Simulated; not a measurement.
{"formula": "Rb2Ag2SnTe4", "space_group": "Fmm2", "property": "orbital make-up of the electronic states", "method": {"name": "r²SCAN+rVV10, with Löwdin's projections of the states", "program": "our DFT code", "known_error": "In our tests on 61 crystals, our DFT code and VASP agreed within 0.05 eV on a centre and 1 point on a share nine times in ten, but another choice of orbitals often changes a share by 10 to 60% of itself, and typically moves a centre by 0.1 eV, or by 0.3 for an early metal's d and 0.7 for a metal's p."}, "notes": ["Our DFT code projects the states on free atoms' orbitals, made orthogonal by Löwdin's method, and our own script averages over energy, so counts and shares are approximate.", "A shell's centre is the mean energy of the middle 80% of its filled states, over all its element's atoms, and its marks are the means around their 10% and 90% points. Its count includes its share of the bonds, so a formally empty shell has one too.", "Energies are from the valence-band top, and states are counted down to −12 eV, or −17 for Rb 4p, Sn 5s, Sn 5p, Te 5s and Te 5p. A shell may have gaps between its marks, so its centre is a mean and needn't be a level. Weight in a distant band can pull a mark far out, and the centre too.", "The shares of the highest filled and the lowest empty state are means over any states that are degenerate with them. Those within 0.3 eV can differ, since a flatter band nearby can outweigh that state.", "The rest of the states lies in shells that aren't named, such as most elements' outer s, or in no orbital, as between the atoms. Most metals' empty p shells aren't projected on, so their neighbours' counts and shares take in part of that weight.", "These states are calculated without spin–orbit coupling, which would split Rb 4p, Sn 5p and Te 5p.", "The remaining notes are on the crystal's structure and ground state.", "r²SCAN+rVV10 puts Cu's and Ag's filled d levels too high, so such a compound's gap is typically 0.6 to 1.1 eV too narrow, and can close."], "values": {"filled_shells": {"Rb 4p": {"electrons_per_atom": 6.0, "centre_eV": -11.46, "lower_mark_eV": -11.8, "upper_mark_eV": -11.0}, "Ag 4d": {"electrons_per_atom": 9.9, "centre_eV": -3.93, "lower_mark_eV": -4.6, "upper_mark_eV": -2.5}, "Sn 5s": {"electrons_per_atom": 1.4, "centre_eV": -7.99, "lower_mark_eV": -11.9, "upper_mark_eV": -5.6}, "Sn 5p": {"electrons_per_atom": 2.3, "centre_eV": null, "lower_mark_eV": null, "upper_mark_eV": -2.0}, "Te 5s": {"electrons_per_atom": 1.8, "centre_eV": -10.82, "lower_mark_eV": -11.9, "upper_mark_eV": -7.3}, "Te 5p": {"electrons_per_atom": 4.7, "centre_eV": -2.12, "lower_mark_eV": -4.7, "upper_mark_eV": -0.6}}, "shares_within_0.3_eV_of_the_valence_band_top_percent": {"Te 5p": 78, "Ag 4d": 17, "Sn 5p": 1, "the rest": 3}, "shares_within_0.3_eV_of_the_conduction_band_bottom_percent": {"Te 5p": 56, "Sn 5s": 30, "Ag 4d": 2, "Te 5s": 1, "Sn 5p": 1, "the rest": 11}, "shares_of_the_highest_filled_state_percent": {"Te 5p": 77, "Ag 4d": 19, "Sn 5p": 1, "the rest": 2}, "shares_of_the_lowest_empty_state_percent": {"Te 5p": 53, "Sn 5s": 31, "Ag 4d": 2, "the rest": 13}}, "structure": {"cell": {"a": 12.515, "b": 12.537, "c": 7.62}, "sites": [["Rb", "8b", 0.25, 0.25, 0], ["Ag", "8d", 0.1137, 0, 0.092], ["Sn", "4a", 0, 0, 0.5175], ["Te", "8c", 0, 0.1695, 0.2788], ["Te", "8d", 0.1749, 0, 0.7414]], "relaxed_in": "r²SCAN+rVV10", "starting_structure": "a calculated one, made by putting other elements into a structure from the Materials Project or the Crystallography Open Database and relaxing it with the learned potential PET-OMat"}, "ground_state": {"method": "r²SCAN+rVV10", "program": "our DFT code", "energy_above_hull_meV_per_atom": 0, "magnetic_order": "none"}, "notes_on_the_results": {"notes": ["Part of Sn 5p lies far down, among the s bands, which pull its lower mark down to −10.9 eV, and can pull its centre too, which comes out at −4.44 eV, so neither is given as a value.", "The highest energy at which Rb 4p holds most of the states is −11.10 eV, and the next band begins 0.05 eV above that."]}, "run_times": {"this_property": ["Our DFT code, r²SCAN+rVV10 single point with density of states (9 atoms, 5×5×5 k-mesh, 10×10×10 k-mesh for the density of states): 73 s on 16 vCPUs (Intel Xeon)."]}}